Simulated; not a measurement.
{"formula": "PtBr4", "space_group": "P2/c", "property": "spin–orbit splittings at the band edges", "method": {"name": "r²SCAN with spin–orbit coupling", "program": "dft", "known_error": "In our tests on 11 semiconductors with no atom heavier than tellurium, r²SCAN's split-off energies were typically 5% under the measured ones (in Carrier and Wei, arXiv:cond-mat/0403409), while its gaps are usually too narrow, and its spin splittings have had only one test against measurement (Sakano et al., arXiv:1205.3005)."}, "notes": ["The bands, and so the gap, were made self-consistent with spin–orbit coupling, with no atom moved.", "The crystal has an inversion, which with time reversal keeps every level twofold, so no band's spins are split.", "Coordinates of k are in the reciprocal axes of the conventional cell."], "caution": "The crystal's structure or ground state is in some doubt; see the notes after the results.", "structure": {"cell": {"a": 6.198, "b": 7.338, "c": 6.339, "beta": 107.53}, "sites": [["Pt", "2e", 0, 0.1232, 0.25], ["Br", "4g", 0.2342, 0.123, 0.9938], ["Br", "4g", 0.2508, 0.3563, 0.4715]], "relaxed_in": "r²SCAN+rVV10", "starting_structure": "a calculated one, made by putting other elements into a structure from the Materials Project or the Crystallography Open Database and relaxing it with the learned potential PET-OMat"}, "values": {"r²SCAN_gap_without_the_coupling_eV": 1.02, "r²SCAN_gap_with_the_coupling_eV": 1.01, "valence_top_at": "zone-boundary point k = (0, 0.5, 0)", "conduction_bottom_at": "zone-boundary point k = (0.5, 0, 0)", "valence_spin_splitting_meV": 0, "valence_spin_splitting_coefficient_α_eV_Å": 0, "conduction_spin_splitting_meV": 0, "conduction_spin_splitting_coefficient_α_eV_Å": 0}, "ground_state": {"method": "r²SCAN+rVV10", "program": "dft", "energy_above_hull_meV_per_atom": 7, "magnetic_order": "none"}, "notes_on_the_results": {"notes": ["Without the coupling, neither edge is a threefold level that lies clear of the other bands, so no split-off energy is given.", "The remaining notes are on the crystal's structure and ground state.", "The crystal lies 7 meV per atom above another structure of this formula, one built by analogy with a form of PtI₄, in space group Pbca.", "In our tests on compounds of Rh, Ir, Pd, Pt or Au with oxygen or a halogen, so narrow a gap in r²SCAN+rVV10 was typically 45 to 65% narrower than HSE06's, which may itself be too wide."]}, "run_times": {"this_property": ["r²SCAN single point, 2 runs (10 atoms): 11 s (36 k-points) and 24 s (144 k-points) on 4 vCPUs (Intel Xeon).", "r²SCAN single point with band energies (10 atoms, 36 k-points, bands at 86 k-points): 10 s on 16 vCPUs (Intel Xeon).", "r²SCAN single point with band energies (10 atoms, 36 k-points, bands at 20 k-points): 12 s on 4 vCPUs (Intel Xeon).", "r²SCAN+SOC single point with band energies (10 atoms, 36 k-points, with a search for the band edges over many further k-points): 11 s on 16 vCPUs (Intel Xeon).", "Together these used 8.7 vCPU-minutes."]}}